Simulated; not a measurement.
{"formula": "Li3Pd", "space_group": "Fm-3m", "property": "surface energy and work function", "of": {"face": "(1 1 1)", "termination": "half a plane of Li, with Li at 0.89 Å and Pd at 1.77 Å beneath it as cut"}, "method": {"name": "r²SCAN on a slab", "program": "dft", "known_error": "In our r²SCAN tests, work functions were 0.2 eV too low on average and up to 0.7 (37 faces of 16 crystals), and five elements' mean surface energies within 21% of measurement; compounds' are untested."}, "notes": ["The surface stress is rough: in our test on one face of a metal, it went from 0.8 to 1.9 N/m with the mesh and the thickness.", "The cut leaves half of one plane on each side, and a face that ends in a whole plane can have very different values.", "The cut breaks 42.9 Li–Li (2.66 to 3.07 Å) and 30.6 Li–Pd (2.66 to 3.07 Å) bonds per nm², for the two new faces together.", "The slab is bare and stoichiometric. A learned potential (PET-OMat) chose its cut and starting positions, from which r²SCAN relaxed it, with its middle held. A reconstruction may have been missed, and no other thickness was tried."], "values": {"surface_energy_J_per_m2": 0.7, "work_function_eV": 2.93, "tensile_surface_stress_averaged_over_directions_N_per_m": 0.9, "outer_atoms_move_out_from_slab_middle_A": {"Li": -0.29}}, "structure": {"cell": {"a": 6.14}, "sites": [["Li", "4a", 0, 0, 0], ["Li", "8c", 0.25, 0.25, 0.25], ["Pd", "4b", 0.5, 0.5, 0.5]], "relaxed_in": "r²SCAN", "starting_structure": "a measured one from the Crystallography Open Database", "slab": {"atoms": 32, "thickness_A": 14.2, "surface_cell": {"a": 4.34, "b": 7.52, "gamma": 90.0}}}, "ground_state": {"method": "r²SCAN", "program": "dft", "energy_above_hull_meV_per_atom": 6, "magnetic_order": "none"}, "notes_on_the_results": {"notes": ["Another cut of this face gives 0.71 J/m², as the mean of its two sides."]}, "run_times": {"this_property": ["The learned potential PET-OMat, first guess at the structure, which DFT may not use (4 atoms): 11 s on 4 vCPUs (AMD EPYC).", "The learned potential PET-OMat, screening and relaxations of candidate slabs, 3 runs (at most 112 atoms): from 18 s (1 face) to 3.4 min (8 faces) on 16 vCPUs, summing to 4.5 min.", "r²SCAN relaxation in a fixed cell, 2 runs (cell with vacuum): 14 s (20 atoms, 81 k-points, 4 steps) and 20 s (28 atoms, 54 k-points, 5 steps) on 16 vCPUs (AMD EPYC).", "r²SCAN single point, 2 runs (cell with vacuum): 11 s (20 atoms, 169 k-points) and 17 s (28 atoms, 117 k-points) on 16 vCPUs (AMD EPYC).", "r²SCAN single point (4 atoms, 3,718 k-points): 24 s on 4 vCPUs (AMD EPYC).", "r²SCAN single point, 7 runs: from 15 s (16 atoms, 169 k-points, cell with vacuum) to 75 s (40 atoms, 91 k-points, cell with vacuum) on 4 vCPUs, summing to 4.7 min.", "r²SCAN relaxation in a fixed cell (16 atoms, 81 k-points, cell with vacuum, 4 steps): 17 s on 4 vCPUs (Intel Xeon 6975P-C).", "r²SCAN relaxation in a fixed cell, 2 runs (45 k-points, cell with vacuum, 5 steps): 35 s (40 atoms) and 39 s (32 atoms) on 16 vCPUs (AMD EPYC).", "Together these used 2.2 vCPU-hours.", "These runs were for 5 cuts of its faces together."]}}